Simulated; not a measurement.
{"material": "amorphous SiO₂/largely crystalline HfO₂ with an oxide layer of 50% Cs and 50% Hg", "family": "dipole layers between amorphous silica and largely crystalline hafnia", "design": {"dopant": "Hg", "codopant": "Cs", "share": 50}, "added_cations_1e14_per_cm2": {"Cs": 3.63, "Hg": 3.63}, "method": "Learned potentials made this structure. NEP89 quenched the two films, and PET-MAD relaxed them, and then, with every mass set to 25 u, melted the middle of the stack at 5000 K, held it at 3200 K for 4.5 ps, cooled it to 1400 K in 9 ps and then to 100 K, and relaxed it. r²SCAN at 500 eV (PAW, Γ point, dipole correction) then relaxed it for up to 12 steps, towards 0.12 eV/Å. Atoms tagged 0 stayed where the potentials put them, and those tagged 2 moved as one body. The undoped stacks' and crystalline oxides' values were calculated beforehand in the DFT code, with the same PAW files. A threshold shift is the vacuum step of a blank, which is the same stack with a layer of HfO₂, less this stack's.", "check_against_measurements": "This method missed its check: for six elements, differences between mean shifts were 0.32 V off, where 0.25 was allowed and predicting no change gives 0.44. That supports a large change's direction, and not its size. The other quantities are unchecked. No measured shift was compared for Cs. No measured shift was compared for Hg.", "limits": "There is no silicon channel, gate metal or fixed charge, and the layer was put at the interface by hand. The potentials have no explicit long-range electrostatics. PET-MAD's energies favour large dipoles more than r²SCAN's do, so it probably exaggerates differences between layers. The slab's free faces can set its gap. The melt's height is fixed by an assumed volume for each oxide, which the added thickness mostly repeats.", "note": "This is one small glass. Its step scatters from glass to glass by 0.6 to 1.2 V, depending on the layer, so only the mean of many is a prediction. A state's shares are as the DFT code divides it among the atoms, and another division would give other shares.", "zero_of_the_shifts": "The blank only adds HfO₂ to HfO₂, which should shift nothing, yet its vacuum step lies 0.26 ± 0.05 V from that of the stack with no layer, for an unknown cause. So the zero of these shifts is unsure by about that much, and those from the blank were mostly more negative than the measured ones.", "threshold_shift_of_all_cells_V": {"mean": -1.656, "standard_error": 0.107, "cells": 99, "mean_from_the_stack_with_no_layer": -1.392}, "r2SCAN": {"vacuum_step_hafnia_less_silica_eV": 1.169, "slab_gap_eV": 2.535, "highest_filled_state_shares": {"O": 0.83, "Si": 0.0, "Hf": 0.03, "Hg": 0.14, "Cs": 0.01}, "lowest_empty_state_shares": {"O": 0.6, "Si": 0.25, "Hf": 0.01, "Hg": 0.08, "Cs": 0.07}, "threshold_shift_V": -2.809, "largest_force_left_eV_per_angstrom": 0.081, "dopants": {"Cs": {"effective_coordination_number": 3.76, "oxygen_bond_angstrom": 2.981, "share_of_its_oxygens_on_Si": 0.4, "share_of_its_oxygens_on_Hf": 0.53}, "Hg": {"effective_coordination_number": 2.21, "oxygen_bond_angstrom": 2.028, "share_of_its_oxygens_on_Si": 0.14, "share_of_its_oxygens_on_Hf": 0.71}}, "Si_O_Si_bridges": 47, "oxygens_on_one_Si": 2, "O_O_bonds": 0}, "HSE06_on_that_structure": {"vacuum_step_hafnia_less_silica_eV": 1.189, "slab_gap_eV": 3.392}, "structure_from_the_learned_potentials": {"cell_angstrom": [10.5, 10.5, 30.0], "elements": "O O Si O Si O Si O O O O Si O Si O O Si O O O O O O Si O O O O Si O O O Si Si Si O O Si O O Si O Si O O Si Si O O Si O Si Si O Si Si O O O O O O O O O O O Si O O Si Si O O Hf Hf O O O Hf Hf O O O O Hf Hf O Hf O Hf Hf O O O O O O O Hf Hf O O O O O O O O O Hf Hf O O O Hf Hf O O Hf O Hf O O O O Hf O Hf Hf O Hf Hf O O O O O Hf O Hf O O O O O Hg O Hg Cs Hg O Cs O Hg Cs O Cs", "tags": "00001100111011010101000000110000100001011011001110101111010001100100101011122122111212212221211121221111211112211212122221222111222112221212122111111111111111", "positions_angstrom": [[2.664, 7.051, 7.573], [5.564, 3.476, 8.044], [6.219, 0.589, 7.074], [2.446, 10.055, 8.984], [4.203, 4.047, 11.917], [6.952, 10.014, 10.299], [6.163, 3.412, 6.544], [1.375, 8.033, 5.54], [5.416, 8.287, 11.78], [6.646, 6.574, 10.177], [0.471, 10.363, 10.367], [8.824, 4.387, 7.362], [4.833, 5.601, 12.006], [6.35, 1.966, 12.442], [7.292, 1.156, 8.186], [10.234, 7.744, 12.226], [5.41, 6.345, 6.05], [4.041, 7.065, 9.953], [6.736, 7.254, 5.741], [1.107, 7.814, 10.049], [0.376, 8.959, 7.792], [8.032, 5.595, 8.042], [9.531, 3.603, 8.602], [0.558, 3.048, 8.624], [3.46, 4.846, 8.623], [6.916, 9.828, 6.34], [5.014, 2.966, 12.82], [6.557, 2.036, 10.784], [0.179, 8.973, 6.193], [4.008, 6.889, 5.356], [3.392, 2.081, 8.644], [5.607, 4.732, 5.726], [1.131, 3.748, 11.461], [7.649, 8.38, 6.532], [3.836, 6.4, 8.5], [9.908, 4.815, 6.221], [5.872, 1.86, 6.077], [9.352, 8.901, 12.993], [5.21, 6.528, 7.649], [0.5, 5.298, 11.344], [10.154, 0.906, 11.348], [7.77, 8.082, 8.142], [5.269, 6.856, 10.992], [9.211, 6.777, 10.018], [9.162, 8.438, 5.894], [3.307, 0.58, 8.022], [7.878, 6.784, 9.107], [9.889, 10.438, 12.647], [0.346, 2.328, 11.984], [0.934, 4.253, 6.116], [2.575, 3.958, 12.232], [4.21, 3.451, 8.908], [7.416, 1.033, 9.836], [5.9, 0.315, 12.575], [1.046, 9.277, 9.256], [6.522, 9.519, 11.794], [0.987, 2.714, 5.494], [4.489, 3.524, 10.459], [1.383, 4.032, 7.645], [1.86, 5.415, 5.482], [4.829, 0.07, 7.77], [1.368, 3.188, 9.98], [8.935, 1.3, 10.372], [2.594, 0.757, 6.567], [7.766, 3.491, 6.562], [7.507, 2.378, 13.395], [0.278, 0.039, 5.687], [2.464, 6.873, 5.953], [9.384, 8.507, 14.532], [0.528, 1.597, 7.876], [0.051, 6.865, 10.902], [1.073, 1.298, 6.346], [4.864, 7.028, 20.941], [0.384, 7.066, 17.14], [8.843, 5.235, 20.574], [2.436, 8.743, 24.223], [0.966, 8.746, 22.83], [2.021, 8.711, 18.96], [8.936, 8.754, 22.622], [2.438, 1.741, 24.222], [8.681, 8.782, 20.487], [10.055, 0.024, 20.945], [4.824, 10.486, 21.015], [1.29, 10.494, 24.644], [10.008, 8.796, 19.043], [2.437, 5.239, 24.22], [10.354, 3.492, 23.107], [4.854, 3.432, 20.909], [7.691, 5.245, 24.207], [3.735, 6.992, 24.593], [5.1, 6.994, 23.117], [3.376, 1.762, 20.509], [3.734, 10.492, 24.598], [10.025, 5.213, 19.013], [10.094, 7.021, 20.964], [2.033, 1.748, 18.965], [8.937, 1.744, 22.625], [6.155, 3.453, 16.999], [0.969, 5.242, 22.824], [5.098, 10.493, 23.12], [3.496, 5.271, 20.468], [7.54, 0.017, 20.876], [2.314, 10.485, 20.741], [2.327, 3.545, 20.677], [3.683, 8.747, 22.637], [7.6, 6.841, 20.348], [4.778, 8.79, 18.958], [6.891, 6.548, 17.347], [4.738, 1.641, 18.963], [6.212, 8.745, 22.824], [5.101, 3.492, 23.117], [0.873, 3.513, 19.132], [10.051, 3.476, 20.99], [6.214, 1.742, 22.83], [2.102, 5.332, 18.913], [10.356, 6.994, 23.106], [3.4, 8.722, 20.499], [8.987, 6.997, 24.575], [6.544, 10.491, 24.642], [7.689, 8.745, 24.209], [8.94, 5.246, 22.622], [6.044, 7.153, 19.088], [1.29, 3.494, 24.644], [8.986, 10.496, 24.586], [3.686, 1.74, 22.636], [2.334, 6.981, 20.769], [0.862, 10.5, 19.225], [10.018, 1.778, 19.02], [7.692, 1.742, 24.213], [10.352, 10.496, 23.11], [3.734, 3.489, 24.593], [6.09, 10.486, 19.457], [8.693, 1.765, 20.461], [6.214, 5.245, 22.823], [6.545, 3.497, 24.638], [1.293, 6.991, 24.638], [5.002, 5.258, 18.996], [8.985, 3.495, 24.578], [0.856, 7.038, 19.233], [3.686, 5.24, 22.637], [5.943, 3.322, 19.04], [0.968, 1.745, 22.828], [6.546, 6.995, 24.637], [7.574, 3.722, 20.181], [7.808, 8.837, 12.49], [0.873, 0.144, 17.163], [8.872, 6.857, 17.19], [3.484, 1.118, 15.204], [2.01, 2.107, 16.25], [2.912, 10.444, 12.71], [0.044, 9.318, 15.989], [7.25, 1.596, 18.922], [7.107, 5.157, 14.571], [0.839, 3.501, 17.092], [4.928, 2.219, 16.044], [2.781, 5.772, 16.235], [7.274, 8.908, 18.945], [8.811, 1.983, 16.282]]}, "structure_after_r2SCAN": {"cell_angstrom": [10.5, 10.5, 30.0], "elements": "O O Si O Si O Si O O O O Si O Si O O Si O O O O O O Si O O O O Si O O O Si Si Si O O Si O O Si O Si O O Si Si O O Si O Si Si O Si Si O O O O O O O O O O O Si O O Si Si O O Hf Hf O O O Hf Hf O O O O Hf Hf O Hf O Hf Hf O O O O O O O Hf Hf O O O O O O O O O Hf Hf O O O Hf Hf O O Hf O Hf O O O O Hf O Hf Hf O Hf Hf O O O O O Hf O Hf O O O O O Hg O Hg Cs Hg O Cs O Hg Cs O Cs", "tags": "00001100111011010101000000110000100001011011001110101111010001100100101011122122111212212221211121221111211112211212122221222111222112221212122111111111111111", "positions_angstrom": [[2.664, 7.051, 7.573], [5.564, 3.476, 8.044], [6.219, 0.589, 7.074], [2.446, 10.055, 8.984], [4.203, 4.054, 11.917], [6.96, 10.002, 10.301], [6.163, 3.412, 6.544], [1.375, 8.033, 5.54], [5.428, 8.285, 11.78], [6.635, 6.568, 10.163], [0.449, 10.388, 10.338], [8.824, 4.387, 7.362], [4.814, 5.616, 11.998], [6.337, 1.968, 12.411], [7.292, 1.156, 8.186], [10.206, 7.762, 12.212], [5.41, 6.345, 6.05], [4.044, 7.075, 9.941], [6.736, 7.254, 5.741], [1.095, 7.826, 10.044], [0.376, 8.959, 7.792], [8.032, 5.595, 8.042], [9.531, 3.603, 8.602], [0.558, 3.048, 8.624], [3.46, 4.846, 8.623], [6.916, 9.828, 6.34], [5.021, 2.975, 12.8], [6.506, 2.022, 10.737], [0.179, 8.973, 6.193], [4.008, 6.889, 5.356], [3.392, 2.081, 8.644], [5.607, 4.732, 5.726], [1.124, 3.762, 11.458], [7.649, 8.38, 6.532], [3.836, 6.4, 8.5], [9.908, 4.815, 6.221], [5.872, 1.86, 6.077], [9.356, 8.93, 13.011], [5.21, 6.528, 7.649], [0.497, 5.314, 11.33], [10.143, 0.925, 11.346], [7.77, 8.082, 8.142], [5.266, 6.864, 10.995], [9.208, 6.779, 10.007], [9.162, 8.438, 5.894], [3.307, 0.58, 8.022], [7.872, 6.783, 9.114], [9.898, 10.454, 12.629], [0.325, 2.357, 11.964], [0.934, 4.253, 6.116], [2.574, 3.975, 12.211], [4.21, 3.451, 8.908], [7.409, 1.022, 9.841], [5.868, 0.326, 12.555], [1.039, 9.291, 9.269], [6.519, 9.53, 11.807], [0.987, 2.714, 5.494], [4.488, 3.546, 10.452], [1.383, 4.032, 7.645], [1.86, 5.415, 5.482], [4.829, 0.07, 7.77], [1.37, 3.206, 9.97], [8.923, 1.319, 10.364], [2.594, 0.757, 6.567], [7.766, 3.491, 6.562], [7.556, 2.373, 13.277], [0.278, 0.039, 5.687], [2.464, 6.873, 5.953], [9.46, 8.558, 14.541], [0.528, 1.597, 7.876], [0.04, 6.88, 10.905], [1.073, 1.298, 6.346], [4.974, 7.283, 20.81], [0.503, 7.298, 17.008], [8.964, 5.494, 20.469], [2.546, 9.001, 24.107], [1.076, 9.004, 22.714], [2.137, 8.972, 18.841], [9.046, 9.012, 22.506], [2.548, 1.999, 24.106], [8.8, 9.033, 20.37], [10.164, 0.275, 20.813], [4.926, 10.741, 20.892], [1.4, 10.752, 24.528], [10.12, 9.046, 18.905], [2.547, 5.497, 24.104], [10.464, 3.75, 22.991], [4.967, 3.685, 20.786], [7.801, 5.502, 24.091], [3.845, 7.25, 24.477], [5.21, 7.251, 23.001], [3.493, 2.009, 20.399], [3.844, 10.75, 24.482], [10.141, 5.468, 18.888], [10.21, 7.279, 20.834], [2.15, 2.006, 18.839], [9.047, 2.001, 22.509], [6.25, 3.654, 16.892], [1.079, 5.5, 22.708], [5.208, 10.751, 23.004], [3.613, 5.525, 20.355], [7.654, 0.264, 20.762], [2.417, 10.742, 20.623], [2.438, 3.798, 20.564], [3.793, 9.005, 22.521], [7.714, 7.083, 20.23], [4.896, 9.043, 18.842], [7.015, 6.748, 17.252], [4.854, 1.898, 18.85], [6.322, 9.002, 22.708], [5.211, 3.75, 23.001], [0.986, 3.769, 19.053], [10.176, 3.736, 20.859], [6.324, 1.999, 22.714], [2.223, 5.572, 18.785], [10.466, 7.251, 22.99], [3.519, 8.98, 20.383], [9.097, 7.254, 24.459], [6.654, 10.749, 24.526], [7.799, 9.002, 24.093], [9.05, 5.503, 22.506], [6.159, 7.402, 18.991], [1.4, 3.751, 24.528], [9.096, 10.754, 24.47], [3.796, 1.998, 22.52], [2.443, 7.23, 20.64], [0.974, 10.753, 19.127], [10.133, 2.034, 18.908], [7.802, 2.0, 24.097], [10.462, 10.754, 22.994], [3.844, 3.747, 24.477], [6.212, 10.736, 19.355], [8.807, 2.018, 20.353], [6.324, 5.502, 22.707], [6.655, 3.755, 24.522], [1.403, 7.248, 24.522], [5.121, 5.505, 18.882], [9.095, 3.753, 24.462], [0.979, 7.292, 19.127], [3.796, 5.497, 22.521], [6.059, 3.581, 18.965], [1.078, 2.002, 22.712], [6.656, 7.253, 24.521], [7.697, 3.984, 20.072], [7.805, 8.872, 12.52], [0.952, 0.395, 17.035], [8.99, 7.052, 17.094], [3.599, 1.2, 15.264], [2.131, 2.307, 16.204], [2.864, 10.277, 13.106], [0.133, 9.476, 15.965], [7.366, 1.854, 18.823], [7.061, 5.274, 14.656], [0.948, 3.733, 16.964], [5.038, 2.324, 16.061], [2.774, 5.883, 16.086], [7.391, 9.149, 18.836], [8.923, 2.188, 16.243]]}, "run_times": ["melt and quench of 2 cells with the learned potential PET-MAD, 64 runs (158 atoms): 2,548 to 8,130 s each on 4 vCPUs (AMD EPYC, Intel Xeon).", "r²SCAN relaxation, 119 runs (158 atoms): 164 to 1,508 s each on 16 vCPUs (AMD EPYC, Intel Xeon).", "HSE06 single point, 3 runs (158 atoms): 474 to 675 s each on 16 vCPUs (AMD EPYC)."]}